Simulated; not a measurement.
{"formula": "Na2UBr6", "space_group": "P-31m", "property": "effective masses", "method": {"name": "r²SCAN+rVV10 without spin–orbit coupling or phonons, as the bare bands' conductivity masses, averaged over each edge's carriers at 300 K", "program": "The DFT code and BoltzTraP2 26.3.1"}, "notes": ["A carrier's mass is the harmonic mean over directions.", "The distance to the next band is the least at one k-point, among the states within 0.1 eV of the edge.", "The masses are averaged over magnetic domains.", "The moments are held in their order, which a real crystal may have lost at 300 K. Another order, even of nearly the same energy, can halve or double a heavy mass.", "Values are capped at 50 mₑ. A heavier mass is only rough, and the interpolation's noise can make it far too light.", "In reality an actinide's 5f bands are much changed by spin–orbit coupling and by correlation, which are left out, so the figures for any edge that is made of them are only a rough guide.", "The remaining notes are on the crystal's structure and ground state.", "A partly filled 5f shell has several states in r²SCAN, and a calculation can end in one that is up to 0.1 eV per atom above the lowest, with another gap and another ranking of the magnetic orders.", "The ground state's moments on uranium are the spins alone, without the orbital moments that spin–orbit coupling brings. The real moments on uranium, and their order, may be quite different, or they may vanish.", "r²SCAN puts the filled 5f levels of uranium too high and the empty ones too low, so the real gap may be much wider than r²SCAN's, as it was by 1.5 to 2 eV in our tests of three dioxides.", "r²SCAN+rVV10 can choose the wrong magnetic order, or give one to a crystal that really has none."], "caution": "Some of these results are doubtful; see the notes after them.", "structure": {"cell": {"a": 7.249, "c": 6.329}, "sites": [["Na", "2c", "1/3", "2/3", 0], ["U", "1a", 0, 0, 0], ["Br", "6k", 0.3173, 0, 0.25]], "relaxed_in": "r²SCAN+rVV10", "starting_structure": "a guess, made by putting other elements into another crystal's structure, and relaxing or resizing it with learned potentials"}, "values": {"electron_mass_mₑ": "over 50", "electron_masses_by_direction_mₑ": {"in the ab plane": "over 50", "along c": "over 50"}, "electron_density_of_states_mass_mₑ": 23, "effective_density_of_conduction_states_at_300_K_per_cm3": 2.8e+21, "distance_to_the_next_conduction_band_of_its_spin_eV": 0.45, "hole_mass_mₑ": "over 50", "hole_masses_by_direction_mₑ": {"in the ab plane": "over 50", "along c": "over 50"}, "hole_density_of_states_mass_mₑ": 21, "effective_density_of_valence_states_at_300_K_per_cm3": 2.4e+21, "distance_to_the_next_valence_band_of_its_spin_eV": 0.0}, "ground_state": {"method": "r²SCAN+rVV10", "program": "dft", "energy_above_hull_meV_per_atom": 0, "magnetic_order": "antiferromagnetic", "kind_of_order_is_decided_in_this_method": false}, "notes_on_the_results": {"notes": ["Electrons: 1200 mₑ in the ab plane and 3100 along c, with a harmonic mean of 1500. Their density-of-states mass, with all bands and valleys, is 23.0 mₑ. At the edge's own wavevector, the next band of its spin lies 0.47 eV higher. Among the states within 0.1 eV of the edge, that vertical distance falls to about 0.45 eV.", "Holes: 70 mₑ in the ab plane and 990 along c, with a harmonic mean of 100. Their density-of-states mass, with all bands and valleys, is 20.9 mₑ. At the edge's own wavevector, the next band of its spin lies 0.05 eV lower. Among the states within 0.1 eV of the edge, that vertical distance falls to zero.", "The gap of these bands, 0.94 eV, is well under HSE06's, 3.11, so their edges may be other states than the real ones, or have other shapes.", "The magnetic cell is twice as large as the crystal's primitive cell. That folds the bands, so the next band can be the same one, brought from another wavevector.", "The remaining notes are on the crystal's structure and ground state.", "The magnetic order is undecided, since the states that were compared may fill their orbitals differently.", "In its magnetic order, a distortion strains the crystal by up to 0.5% and shifts atoms by up to 0.02 Å, which is averaged out in the structure that is given.", "The electrons can settle in several states here, whose bands differ. The runs for r²SCAN+rVV10's bands were checked against the state that gives the energy, by their energy and their gap on its k-mesh.", "A further r²SCAN+rVV10 start on the same structure and k-points, with the DFT code's light search for a lower state, ended at the same energy. That search tries few states, and is no full test of this one's stability, so there may be a lower one, with other bands.", "The r²SCAN+rVV10 runs with spin–orbit coupling give no gap here, since they weren't set up from these bands."], "on_the_method": {"known_error": "We have no test on magnets or on bands as narrow as its electrons' and holes', whose masses depend strongly on the functional, and whose real carriers often hop as small polarons."}}, "run_times": {"this_property": ["r²SCAN+rVV10 single point with band energies, 4 runs (18 atoms, 192 k-points, spin-polarised): from 6.5 min (bands at 36 k-points) to 16 min (bands at 320 k-points) on 16 vCPUs (Intel Xeon), summing to 48 min.", "BoltzTraP2, band interpolation and Boltzmann transport (18 atoms, 10 bands, 33 irreducible k-points): 4 s on 16 vCPUs (Intel Xeon).", "Together these used 13 vCPU-hours."]}}